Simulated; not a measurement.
{"formula": "K2EuSiSe5", "space_group": "P2_1/c", "property": "magnetic order and moments", "units": {"net spin moment": "μB per formula unit", "spin moment of Eu": "μB"}, "notes": ["An atom's calculated moment is the spin within a sphere whose radius is about 0.4 of its shortest bond. That isn't what is measured: in an ionic crystal it leaves out part of the ion's spin, a tenth in one test. So no difference from a measured moment is worked out.", "The measured volume is a single paper's, mostly at room temperature, and other papers' can differ from it by 1 or 2%.", "A ground state's magnetic order is among collinear orders.", "A ground state's net spin moment is of the spins alone.", "A ground state's spin moment of Eu is of the spin within an atomic sphere.", "A hybrid's magnetic order is among a few collinear orders from r²SCAN's search.", "The starting structure is a measured one from the Crystallography Open Database, with 36 atoms in the primitive cell.", "Each ground state has the lowest of a few collinear magnetic orders, which needn't be the real crystal's.", "A method without structure_from relaxed the crystal itself. Its time sums all of its runs on this crystal, with any search of magnetic orders. A method with structure_from starts from that ground state, whose runs its time leaves out, and so does one with relaxed_again_from, which then relaxes the crystal by its own method. Runs on elements and free atoms, which many crystals share, are mostly left out too. Machines differ, so like runs' times can differ severalfold. K-points are counted before symmetry."], "caution": "Some of these results are doubtful; see the notes after them.", "calculated": {"the local density approximation": [{"method": "LDA", "program": "our DFT code", "qualified_as": {"magnetic order": "undecided", "net spin moment": "in its own antiferromagnetic order"}, "values": {"magnetic order": "antiferromagnetic", "net spin moment": 0.0, "spin moment of Eu": 6.71}, "volume_above_measured_percent": -8.4, "vCPU_hours": 9.9, "longest_run": "Our DFT code, LDA single point with band energies (36 atoms, 54 k-points, bands at 22 k-points, spin-polarised): 7.2 min on 16 vCPUs (Intel Xeon)"}], "GGAs": [{"method": "AM05", "program": "VASP 6.6.1", "qualified_as": {"net spin moment": "in its own antiferromagnetic order"}, "caution": "Some of these results are doubtful; see the notes after them.", "values": {"magnetic order": "antiferromagnetic", "net spin moment": 0.0, "spin moment of Eu": 6.73}, "volume_above_measured_percent": -0.9}, {"method": "BLYP", "program": "our DFT code", "qualified_as": {"magnetic order": "undecided"}, "values": {"magnetic order": "ferromagnetic", "net spin moment": 7.0, "spin moment of Eu": 6.83}, "volume_above_measured_percent": 13.3, "vCPU_hours": 6.9, "longest_run": "Our DFT code, BLYP relaxation (36 atoms, 12 k-points, spin-polarised, 9 steps): 3.5 min on 16 vCPUs (Intel Xeon)"}, {"method": "PBE", "program": "VASP 6.6.1", "qualified_as": {"net spin moment": "in its own antiferromagnetic order"}, "values": {"magnetic order": "antiferromagnetic", "net spin moment": 0.0, "spin moment of Eu": 6.75}, "volume_above_measured_percent": 3.0}, {"method": "PBE", "program": "our DFT code", "qualified_as": {"magnetic order": "undecided", "net spin moment": "in its own antiferromagnetic order"}, "values": {"magnetic order": "antiferromagnetic", "net spin moment": 0.0, "spin moment of Eu": 6.79}, "volume_above_measured_percent": 3.5, "vCPU_hours": 8.5, "longest_run": "Our DFT code, PBE single point with band energies (36 atoms, 54 k-points, bands at 71 k-points, spin-polarised): 4.3 min on 16 vCPUs (AMD EPYC)"}, {"method": "PBEsol", "program": "our DFT code", "qualified_as": {"magnetic order": "undecided", "net spin moment": "in its own antiferromagnetic order"}, "values": {"magnetic order": "antiferromagnetic", "net spin moment": 0.0, "spin moment of Eu": 6.74}, "volume_above_measured_percent": -3.6, "vCPU_hours": 9.0, "longest_run": "Our DFT code, PBEsol single point with band energies (36 atoms, 54 k-points, bands at 71 k-points, spin-polarised): 5.4 min on 16 vCPUs (Intel Xeon)"}, {"method": "PBEsol", "program": "VASP 6.6.1", "qualified_as": {"net spin moment": "in its own antiferromagnetic order"}, "values": {"magnetic order": "antiferromagnetic", "net spin moment": 0.0, "spin moment of Eu": 6.71}, "volume_above_measured_percent": -3.9}, {"method": "revPBE", "program": "our DFT code", "qualified_as": {"magnetic order": "undecided"}, "values": {"magnetic order": "ferromagnetic", "net spin moment": 7.0, "spin moment of Eu": 6.83}, "volume_above_measured_percent": 10.2, "vCPU_hours": 9.3, "longest_run": "Our DFT code, revPBE single point with band energies (36 atoms, 36 k-points, bands at 27 k-points, spin-polarised): 5.9 min on 16 vCPUs (Intel Xeon)"}, {"method": "RPBE", "program": "our DFT code", "qualified_as": {"magnetic order": "undecided"}, "values": {"magnetic order": "ferromagnetic", "net spin moment": 7.0, "spin moment of Eu": 6.85}, "volume_above_measured_percent": 12.8, "vCPU_hours": 7.6, "longest_run": "Our DFT code, RPBE relaxation (36 atoms, 24 k-points, spin-polarised, 12 steps): 3.2 min on 16 vCPUs (Intel Xeon)"}], "GGAs with dispersion forces": [{"method": "BEEF-vdW", "program": "VASP 6.6.1", "qualified_as": {"magnetic order": "undecided"}, "values": {"magnetic order": "ferromagnetic", "net spin moment": 7.0, "spin moment of Eu": 6.87}, "volume_above_measured_percent": 6.3}, {"method": "optB86b-vdW", "program": "VASP 6.6.1", "qualified_as": {"net spin moment": "in its own antiferromagnetic order"}, "caution": "Some of these results are doubtful; see the notes after them.", "values": {"magnetic order": "antiferromagnetic", "net spin moment": 0.0, "spin moment of Eu": 6.75}, "volume_above_measured_percent": -2.2}, {"method": "optB88-vdW", "program": "VASP 6.6.1", "qualified_as": {"net spin moment": "in its own antiferromagnetic order"}, "caution": "Some of these results are doubtful; see the notes after them.", "values": {"magnetic order": "antiferromagnetic", "net spin moment": 0.0, "spin moment of Eu": 6.76}, "volume_above_measured_percent": -0.5}, {"method": "PBE+D3", "program": "our DFT code", "qualified_as": {"magnetic order": "undecided", "net spin moment": "in its own antiferromagnetic order"}, "values": {"magnetic order": "antiferromagnetic", "net spin moment": 0.0, "spin moment of Eu": 6.76}, "volume_above_measured_percent": -3.5, "vCPU_hours": 7.5, "longest_run": "Our DFT code, PBE+D3 single point with band energies (36 atoms, 54 k-points, bands at 71 k-points, spin-polarised): 5.0 min on 16 vCPUs (Intel Xeon)"}, {"method": "rev-vdW-DF2", "program": "VASP 6.6.1", "qualified_as": {"net spin moment": "in its own antiferromagnetic order"}, "caution": "Some of these results are doubtful; see the notes after them.", "values": {"magnetic order": "antiferromagnetic", "net spin moment": 0.0, "spin moment of Eu": 6.74}, "volume_above_measured_percent": -1.8}, {"method": "revPBE+D3", "program": "our DFT code", "qualified_as": {"magnetic order": "undecided", "net spin moment": "in its own antiferromagnetic order"}, "values": {"magnetic order": "antiferromagnetic", "net spin moment": 0.0, "spin moment of Eu": 6.76}, "volume_above_measured_percent": -4.4, "vCPU_hours": 7.3, "longest_run": "Our DFT code, revPBE+D3 single point (36 atoms, 54 k-points, spin-polarised): 3.6 min on 16 vCPUs (Intel Xeon)"}, {"method": "rVV10", "program": "VASP 6.6.1", "qualified_as": {"magnetic order": "undecided", "net spin moment": "in its own antiferromagnetic order"}, "values": {"magnetic order": "antiferromagnetic", "net spin moment": 0.0, "spin moment of Eu": 6.71}, "volume_above_measured_percent": 0.8}, {"method": "vdW-DF-cx", "program": "VASP 6.6.1", "qualified_as": {"net spin moment": "in its own antiferromagnetic order"}, "values": {"magnetic order": "antiferromagnetic", "net spin moment": 0.0, "spin moment of Eu": 6.74}, "volume_above_measured_percent": -2.7}, {"method": "vdW-DF2", "program": "VASP 6.6.1", "qualified_as": {"net spin moment": "in its own antiferromagnetic order"}, "caution": "Some of these results are doubtful; see the notes after them.", "values": {"magnetic order": "antiferromagnetic", "net spin moment": 0.0, "spin moment of Eu": 6.78}, "volume_above_measured_percent": 8.8}, {"method": "vdW-DF3-opt2", "program": "VASP 6.6.1", "qualified_as": {"net spin moment": "in its own antiferromagnetic order"}, "caution": "Some of these results are doubtful; see the notes after them.", "values": {"magnetic order": "antiferromagnetic", "net spin moment": 0.0, "spin moment of Eu": 6.74}, "volume_above_measured_percent": -3.1}], "meta-GGAs": [{"method": "LAK", "program": "VASP 6.6.1", "qualified_as": {"magnetic order": "undecided"}, "values": {"magnetic order": "ferromagnetic", "net spin moment": 7.0, "spin moment of Eu": 6.9}, "volume_above_measured_percent": 3.8}, {"method": "r²SCAN", "program": "our DFT code", "qualified_as": {"magnetic order": "undecided"}, "values": {"magnetic order": "ferromagnetic", "net spin moment": 7.0, "spin moment of Eu": 6.85}, "volume_above_measured_percent": 0.8, "vCPU_hours": 9.1, "longest_run": "Our DFT code, r²SCAN single point (36 atoms, 64 k-points, spin-polarised): 3.2 min on 16 vCPUs (Intel Xeon)"}, {"method": "r²SCAN", "program": "VASP 6.6.1", "qualified_as": {"magnetic order": "undecided"}, "values": {"magnetic order": "ferromagnetic", "net spin moment": 7.0, "spin moment of Eu": 6.83}, "volume_above_measured_percent": 0.3}, {"method": "r²SCAN+D3", "program": "our DFT code", "qualified_as": {"magnetic order": "undecided"}, "values": {"magnetic order": "ferromagnetic", "net spin moment": 7.0, "spin moment of Eu": 6.84}, "volume_above_measured_percent": -2.3, "vCPU_hours": 13, "longest_run": "Our DFT code, r²SCAN+D3 single point with band energies (36 atoms, 48 k-points, bands at 71 k-points, spin-polarised): 9.2 min on 16 vCPUs (Intel Xeon)"}, {"method": "r²SCAN+D4", "program": "our DFT code", "qualified_as": {"magnetic order": "undecided"}, "values": {"magnetic order": "ferromagnetic", "net spin moment": 7.0, "spin moment of Eu": 6.84}, "volume_above_measured_percent": -1.1, "vCPU_hours": 9.9, "longest_run": "Our DFT code, r²SCAN+D4 single point (36 atoms, 64 k-points, spin-polarised): 4.5 min on 16 vCPUs (Intel Xeon)"}, {"method": "r²SCAN+rVV10", "program": "our DFT code", "qualified_as": {"magnetic order": "undecided"}, "values": {"magnetic order": "ferromagnetic", "net spin moment": 7.0, "spin moment of Eu": 6.83}, "volume_above_measured_percent": -2.1, "vCPU_hours": 12, "longest_run": "Our DFT code, r²SCAN+rVV10 relaxation (36 atoms, 24 k-points, spin-polarised, 9 steps): 6.1 min on 16 vCPUs (Intel Xeon)"}], "hybrid functionals": [{"method": "B3LYP", "program": "our DFT code", "qualified_as": {"magnetic order": "its energy against the other sort of order wasn't established"}, "values": {"magnetic order": "ferromagnetic", "net spin moment": 7.0, "spin moment of Eu": 6.93}, "volume_above_measured_percent": 11.4, "vCPU_hours": 22, "longest_run": "Our DFT code, B3LYP single point (36 atoms, 4 k-points, spin-polarised): 9.7 min on 32 vCPUs (AMD EPYC)"}, {"method": "HSE06", "program": "our DFT code", "qualified_as": {"magnetic order": "its energy against the other sort of order wasn't established"}, "values": {"magnetic order": "ferromagnetic", "net spin moment": 7.0, "spin moment of Eu": 6.93}, "volume_above_measured_percent": 3.5, "vCPU_hours": 19, "longest_run": "Our DFT code, r²SCAN single point with band energies (36 atoms, 40 k-points, bands at 71 k-points, spin-polarised): 13 min on 16 vCPUs (Intel Xeon)"}, {"method": "HSE06+D3", "program": "our DFT code", "qualified_as": {"magnetic order": "its energy against the other sort of order wasn't established"}, "values": {"magnetic order": "ferromagnetic", "net spin moment": 7.0, "spin moment of Eu": 6.91}, "volume_above_measured_percent": -5.5, "vCPU_hours": 19, "longest_run": "Our DFT code, HSE06+D3 single point (36 atoms, 4 k-points, spin-polarised): 8.8 min on 32 vCPUs (AMD EPYC)"}, {"method": "HSEsol", "program": "our DFT code", "qualified_as": {"magnetic order": "its energy against the other sort of order wasn't established"}, "values": {"magnetic order": "ferromagnetic", "net spin moment": 7.0, "spin moment of Eu": 6.92}, "volume_above_measured_percent": -1.8, "vCPU_hours": 92, "longest_run": "Our DFT code, HSEsol relaxation (36 atoms, 4 k-points, spin-polarised, 13 steps): 2.1 h on 32 vCPUs (AMD EPYC)"}, {"method": "PBE0", "program": "our DFT code", "qualified_as": {"magnetic order": "its energy against the other sort of order wasn't established"}, "values": {"magnetic order": "ferromagnetic", "net spin moment": 7.0, "spin moment of Eu": 6.93}, "volume_above_measured_percent": 3.4, "vCPU_hours": 19, "longest_run": "Our DFT code, PBE0 single point (36 atoms, 4 k-points, spin-polarised): 7.2 min on 32 vCPUs (AMD EPYC)"}, {"method": "r²SCAN0", "program": "our DFT code", "qualified_as": {"magnetic order": "its energy against the other sort of order wasn't established"}, "values": {"magnetic order": "ferromagnetic", "net spin moment": 7.0, "spin moment of Eu": 6.95}, "volume_above_measured_percent": 1.5, "vCPU_hours": 22, "longest_run": "Our DFT code, r²SCAN0 single point (36 atoms, 4 k-points, spin-polarised): 13 min on 32 vCPUs (Intel Xeon)"}, {"method": "r²SCANh", "program": "our DFT code", "qualified_as": {"magnetic order": "its energy against the other sort of order wasn't established"}, "values": {"magnetic order": "ferromagnetic", "net spin moment": 7.0, "spin moment of Eu": 6.92}, "volume_above_measured_percent": 1.2, "vCPU_hours": 23, "longest_run": "Our DFT code, r²SCANh single point (36 atoms, 4 k-points, spin-polarised): 14 min on 32 vCPUs (Intel Xeon)"}]}, "without_a_value": [{"methods": ["SCAN in VASP"], "why": "Our set-up doesn't run it."}, {"methods": ["r²SCAN in ABINIT"], "why": "It gave no result. It was stopped before it finished."}, {"methods": ["revTPSS in VASP"], "why": "Our set-up doesn't run it."}, {"methods": ["MS2 in VASP"], "why": "Our set-up doesn't run it."}, {"methods": ["r²SCAN-L in VASP"], "why": "Our set-up doesn't run it."}, {"methods": ["OFR2 in VASP"], "why": "Our set-up doesn't run it."}, {"methods": ["linear response for U and V", "linear response for U and V in r²SCAN"], "why": "Our set-up doesn't run it: Linear response is set up here to give a U to the d shells of Sc to Cu, Y to Ag and Hf to Au, and this crystal has none of those."}], "notes_on_the_results": {"notes_on_several_methods": [{"methods": ["AM05", "PBEsol in VASP 6.6.1", "optB86b-vdW", "optB88-vdW", "rev-vdW-DF2", "vdW-DF2", "vdW-DF3-opt2"], "note": "The order that is lowest in the list has no final run to set against this one, so the pattern of the opposed spins is in doubt."}]}}